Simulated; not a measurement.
{"formula": "C4H16N10O6S", "space_group": "P-1", "property": "electric field gradients and quadrupole couplings", "method": {"name": "r²SCAN+rVV10", "program": "dft", "known_error": "In our tests on 74 crystals, 83 quadrupole couplings of various elements lay typically 10% from the measured ones, and within 25% four times in five, though small ones can be far off."}, "notes": ["The gradients are for atoms at rest. Vzz is the tensor's principal value of largest size. A coupling is the size of eQVzz/h, for the isotope's tabulated quadrupole moment Q (Stone, IAEA, INDC(NDS)-0833, 2021). A site's number counts its element's sites in the structure's order.", "Our tests had no ²H, and no ¹⁴N in a molecule. Where water or a CH₃, NH₃ or NH₄ group turns, a measured coupling is an average, and can be far smaller.", "The remaining notes are on the crystal's structure and ground state.", "In a crystal of molecules, the gap in r²SCAN+rVV10 was typically 35 to 45% narrower than by G₀W₀ in our tests."], "caution": "Some of these results are doubtful; see the notes after them.", "values": {"sites": {"C1": {"Vzz_1e21_V_per_m2": -1.73, "asymmetry": 0.23}, "C2": {"Vzz_1e21_V_per_m2": -1.7, "asymmetry": 0.34}, "C3": {"Vzz_1e21_V_per_m2": 1.27, "asymmetry": 0.81}, "C4": {"Vzz_1e21_V_per_m2": 1.25, "asymmetry": 0.91}, "H1": {"Vzz_1e21_V_per_m2": 3.54, "asymmetry": 0.09, "isotope": "2H", "quadrupole_coupling_size_MHz": 0.245, "highest_NQR_line_MHz": 0.189}, "H2": {"Vzz_1e21_V_per_m2": 3.33, "asymmetry": 0.2, "isotope": "2H", "quadrupole_coupling_size_MHz": 0.23, "highest_NQR_line_MHz": 0.184}, "H3": {"Vzz_1e21_V_per_m2": 3.26, "asymmetry": 0.19, "isotope": "2H", "quadrupole_coupling_size_MHz": 0.225, "highest_NQR_line_MHz": 0.18}, "H4": {"Vzz_1e21_V_per_m2": 2.69, "asymmetry": 0.23, "isotope": "2H", "quadrupole_coupling_size_MHz": 0.186, "highest_NQR_line_MHz": 0.15}, "H5": {"Vzz_1e21_V_per_m2": 2.64, "asymmetry": 0.21, "isotope": "2H", "quadrupole_coupling_size_MHz": 0.183, "highest_NQR_line_MHz": 0.147}, "H6": {"Vzz_1e21_V_per_m2": 3.21, "asymmetry": 0.2, "isotope": "2H", "quadrupole_coupling_size_MHz": 0.222, "highest_NQR_line_MHz": 0.178}, "H7": {"Vzz_1e21_V_per_m2": 3.39, "asymmetry": 0.12, "isotope": "2H", "quadrupole_coupling_size_MHz": 0.235, "highest_NQR_line_MHz": 0.183}, "H8": {"Vzz_1e21_V_per_m2": 3.15, "asymmetry": 0.2, "isotope": "2H", "quadrupole_coupling_size_MHz": 0.218, "highest_NQR_line_MHz": 0.174}, "H9": {"Vzz_1e21_V_per_m2": 2.79, "asymmetry": 0.19, "isotope": "2H", "quadrupole_coupling_size_MHz": 0.193, "highest_NQR_line_MHz": 0.154}, "H10": {"Vzz_1e21_V_per_m2": 3.43, "asymmetry": 0.12, "isotope": "2H", "quadrupole_coupling_size_MHz": 0.237, "highest_NQR_line_MHz": 0.185}, "H11": {"Vzz_1e21_V_per_m2": 2.82, "asymmetry": 0.18, "isotope": "2H", "quadrupole_coupling_size_MHz": 0.195, "highest_NQR_line_MHz": 0.155}, "H12": {"Vzz_1e21_V_per_m2": 2.92, "asymmetry": 0.21, "isotope": "2H", "quadrupole_coupling_size_MHz": 0.202, "highest_NQR_line_MHz": 0.162}, "H13": {"Vzz_1e21_V_per_m2": 3.06, "asymmetry": 0.2, "isotope": "2H", "quadrupole_coupling_size_MHz": 0.212, "highest_NQR_line_MHz": 0.169}, "H14": {"Vzz_1e21_V_per_m2": 3.57, "asymmetry": 0.1, "isotope": "2H", "quadrupole_coupling_size_MHz": 0.247, "highest_NQR_line_MHz": 0.192}, "H15": {"Vzz_1e21_V_per_m2": 2.87, "asymmetry": 0.22, "isotope": "2H", "quadrupole_coupling_size_MHz": 0.198, "highest_NQR_line_MHz": 0.16}, "H16": {"Vzz_1e21_V_per_m2": 3.0, "asymmetry": 0.22, "isotope": "2H", "quadrupole_coupling_size_MHz": 0.207, "highest_NQR_line_MHz": 0.167}, "O1": {"Vzz_1e21_V_per_m2": -12.4, "asymmetry": 0.9, "isotope": "17O", "quadrupole_coupling_size_MHz": 7.69, "highest_NQR_line_MHz": 2.07}, "O2": {"Vzz_1e21_V_per_m2": 13.4, "asymmetry": 0.13, "isotope": "17O", "quadrupole_coupling_size_MHz": 8.27, "highest_NQR_line_MHz": 2.47}, "O3": {"Vzz_1e21_V_per_m2": -13.1, "asymmetry": 0.8, "isotope": "17O", "quadrupole_coupling_size_MHz": 8.11, "highest_NQR_line_MHz": 2.22}, "O4": {"Vzz_1e21_V_per_m2": 13.3, "asymmetry": 0.05, "isotope": "17O", "quadrupole_coupling_size_MHz": 8.23, "highest_NQR_line_MHz": 2.47}, "O5": {"Vzz_1e21_V_per_m2": 13.4, "asymmetry": 0.08, "isotope": "17O", "quadrupole_coupling_size_MHz": 8.31, "highest_NQR_line_MHz": 2.49}, "O6": {"Vzz_1e21_V_per_m2": 13.6, "asymmetry": 0.05, "isotope": "17O", "quadrupole_coupling_size_MHz": 8.42, "highest_NQR_line_MHz": 2.52}, "N1": {"Vzz_1e21_V_per_m2": -8.67, "asymmetry": 0.74, "Vzz_axis": "along b", "isotope": "14N", "quadrupole_coupling_size_MHz": 4.29, "highest_NQR_line_MHz": 4.01}, "N2": {"Vzz_1e21_V_per_m2": -8.76, "asymmetry": 0.73, "Vzz_axis": "at 88° to the line to its nearest atom, an H", "isotope": "14N", "quadrupole_coupling_size_MHz": 4.33, "highest_NQR_line_MHz": 4.03}, "N3": {"Vzz_1e21_V_per_m2": -8.5, "asymmetry": 0.42, "Vzz_axis": "at 83° to the line to its nearest atom, an H", "isotope": "14N", "quadrupole_coupling_size_MHz": 4.2, "highest_NQR_line_MHz": 3.59}, "N4": {"Vzz_1e21_V_per_m2": -8.65, "asymmetry": 0.4, "Vzz_axis": "at 86° to the line to its nearest atom, an H", "isotope": "14N", "quadrupole_coupling_size_MHz": 4.27, "highest_NQR_line_MHz": 3.63}, "N5": {"Vzz_1e21_V_per_m2": 10.2, "asymmetry": 0.09, "Vzz_axis": "at 57° to its shortest bond (to C)", "isotope": "14N", "quadrupole_coupling_size_MHz": 5.03, "highest_NQR_line_MHz": 3.88}, "N6": {"Vzz_1e21_V_per_m2": 10.3, "asymmetry": 0.06, "Vzz_axis": "at 57° to its shortest bond (to C)", "isotope": "14N", "quadrupole_coupling_size_MHz": 5.09, "highest_NQR_line_MHz": 3.89}, "N7": {"Vzz_1e21_V_per_m2": -7.19, "asymmetry": 0.44, "Vzz_axis": "at 84° to the line to its nearest atom, an H", "isotope": "14N", "quadrupole_coupling_size_MHz": 3.55, "highest_NQR_line_MHz": 3.06}, "N8": {"Vzz_1e21_V_per_m2": -7.17, "asymmetry": 0.42, "Vzz_axis": "at 86° to the line to its nearest atom, an H", "isotope": "14N", "quadrupole_coupling_size_MHz": 3.54, "highest_NQR_line_MHz": 3.03}, "N9": {"Vzz_1e21_V_per_m2": -7.78, "asymmetry": 0.51, "Vzz_axis": "at 81° to the line to its nearest atom, an H", "isotope": "14N", "quadrupole_coupling_size_MHz": 3.84, "highest_NQR_line_MHz": 3.37}, "N10": {"Vzz_1e21_V_per_m2": -7.93, "asymmetry": 0.51, "Vzz_axis": "at 83° to the line to its nearest atom, an H", "isotope": "14N", "quadrupole_coupling_size_MHz": 3.92, "highest_NQR_line_MHz": 3.44}, "S": {"Vzz_1e21_V_per_m2": 0.41, "asymmetry": 0.4, "isotope": "33S", "quadrupole_coupling_size_MHz": 0.685, "highest_NQR_line_MHz": 0.352}}}, "structure": {"cell": {"a": 6.034, "b": 6.184, "c": 17.756, "alpha": 100.99, "beta": 97.61, "gamma": 96.89}, "sites": [["C", "2i", 0.0062, 0.2932, 0.0806], ["C", "2i", 0.0091, 0.2141, 0.4332], ["C", "2i", 0.1978, 0.7499, 0.4736], ["C", "2i", 0.2064, 0.2578, 0.985], ["H", "2i", 0.0196, 0.1058, 0.7904], ["H", "2i", 0.0691, 0.8862, 0.6849], ["H", "2i", 0.0897, 0.3942, 0.1984], ["H", "2i", 0.0955, 0.3423, 0.6132], ["H", "2i", 0.0947, 0.8012, 0.0991], ["H", "2i", 0.1971, 0.6963, 0.8364], ["H", "2i", 0.2039, 0.2397, 0.7579], ["H", "2i", 0.2176, 0.2021, 0.3511], ["H", "2i", 0.3442, 0.7928, 0.5931], ["H", "2i", 0.3229, 0.7655, 0.2199], ["H", "2i", 0.363, 0.3131, 0.1045], ["H", "2i", 0.3363, 0.1969, 0.8857], ["H", "2i", 0.3439, 0.6833, 0.377], ["H", "2i", 0.3765, 0.9994, 0.1966], ["H", "2i", 0.5305, 0.747, 0.4649], ["H", "2i", 0.5357, 0.2515, 0.9728], ["O", "2i", 0.179, 0.1154, 0.7843], ["O", "2i", 0.2463, 0.4476, 0.7051], ["O", "2i", 0.2659, 0.8642, 0.1872], ["O", "2i", 0.3478, 0.5527, 0.2727], ["O", "2i", 0.4849, 0.7238, 0.8081], ["O", "2i", 0.4991, 0.2583, 0.3257], ["N", "2i", 0.0133, 0.7747, 0.0426], ["N", "2i", 0.0202, 0.284, 0.5562], ["N", "2i", 0.0346, 0.6819, 0.8465], ["N", "2i", 0.0546, 0.1825, 0.3609], ["N", "2i", 0.144, 0.7499, 0.9832], ["N", "2i", 0.1558, 0.2624, 0.498], ["N", "2i", 0.2096, 0.7987, 0.5518], ["N", "2i", 0.2232, 0.3036, 0.0634], ["N", "2i", 0.3724, 0.7473, 0.4355], ["N", "2i", 0.3764, 0.2517, 0.9448], ["S", "2i", 0.4697, 0.5893, 0.728]], "relaxed_in": "r²SCAN+rVV10", "starting_structure": "a measured one from the Crystallography Open Database"}, "ground_state": {"method": "r²SCAN+rVV10", "program": "dft", "energy_above_hull_meV_per_atom": 86, "magnetic_order": "none"}, "notes_on_the_results": {"notes": ["By Löwdin's projections, N2's p orbital along the axis of Vzz holds 1.58 electrons, and the two across it 1.18 each on average; N5's p orbital along the axis of Vzz holds 0.96 electrons, and the two across it 1.46 each on average; N6's p orbital along the axis of Vzz holds 0.96 electrons, and the two across it 1.46 each on average. These counts move charge from anions to cations, so they compare only between sites with like neighbours, and to about 0.03 electron. In our tests such counts followed large changes of a gradient, but not always those of about 10%.", "Where the asymmetry is near 1, Vzz's sign and axis say little."]}, "run_times": {"this_property": ["r²SCAN+rVV10 single point with electric field gradients (74 atoms, 72 k-points): 21 s on 16 vCPUs (AMD EPYC).", "r²SCAN+rVV10 single point (74 atoms, 72 k-points): 95 s on 16 vCPUs (Intel Xeon).", "Together these used 31 vCPU-minutes."]}}